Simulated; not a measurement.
{"formula": "Na6BaHg2", "space_group": "P4/mmm", "property": "orbital make-up of the electronic states", "method": {"name": "r²SCAN, with Löwdin's projections of the states", "program": "our DFT code", "known_error": "In our tests on 61 crystals, our DFT code and VASP agreed within 0.05 eV on a centre and 1 point on a share nine times in ten, but another choice of orbitals often changes a share by 10 to 60% of itself, and typically moves a centre by 0.1 eV, or by 0.3 for an early metal's d and 0.7 for a metal's p."}, "notes": ["Our DFT code projects the states on free atoms' orbitals, made orthogonal by Löwdin's method, and our own script averages over energy, so counts and shares are approximate.", "A shell's centre is the mean energy of the middle 80% of its filled states, over all its element's atoms, and its marks are the means around their 10% and 90% points. Its count includes its share of the bonds, so a formally empty shell has one too.", "Energies are from the Fermi level, and states are counted down to −17 eV. A shell may have gaps between its marks, so its centre is a mean and needn't be a level. Weight in a distant band can pull a mark far out, and the centre too.", "Densities of states are of both spins, and are converged to about 5%, except beside narrow peaks and in dips. Those at the Fermi level are averaged over about 0.1 eV, so beside a steep edge they take in its tail.", "The empty d shell of Ba is projected on for the shares, and not for the counts.", "The d shell of Ba is wide enough to take in part of the neighbours' states, so its weight at the Fermi level can be too high.", "These states are calculated without spin–orbit coupling, which would split Ba 5p and Hg 5d."], "caution": "Some of these results are doubtful; see the notes after them.", "values": {"filled_shells": {"Ba 5p": {"electrons_per_atom": 6.0, "centre_eV": -14.61, "lower_mark_eV": -14.7, "upper_mark_eV": -14.5}, "Hg 5d": {"electrons_per_atom": 10.0, "centre_eV": -7.56, "lower_mark_eV": -8.0, "upper_mark_eV": -7.3}}, "states_at_the_fermi_level_per_eV_per_atom": 0.61, "mean_states_per_eV_per_atom_in_ranges_from_the_fermi_level": {"−1.5 to 0 eV": 0.42, "−0.3 to 0 eV": 0.53, "0 to 0.3 eV": 0.52, "0 to 1.5 eV": 0.61}, "shares_at_the_fermi_level_percent": {"Ba 5d": 22, "the rest": 77}, "states_at_the_fermi_level_per_eV_per_atom_of_its_element": {"Ba 5d": 1.23, "Hg 5d": 0.01}}, "structure": {"cell": {"a": 4.854, "c": 13.052}, "sites": [["Na", "1a", 0, 0, 0], ["Na", "1c", 0.5, 0.5, 0], ["Na", "4i", 0, 0.5, 0.2294], ["Ba", "1b", 0, 0, 0.5], ["Hg", "2h", 0.5, 0.5, 0.3852]], "relaxed_in": "r²SCAN", "starting_structure": "a calculated one from the Alexandria database"}, "ground_state": {"method": "r²SCAN", "program": "our DFT code", "energy_above_hull_meV_per_atom": 19, "magnetic_order": "none"}, "notes_on_the_results": {"notes": ["Within 1.5 eV of the Fermi level the density of states, per eV and atom and averaged over about 0.1 eV, is highest (0.76) at +0.80 eV. Within 1.5 eV of the Fermi level it is lowest (0.30) at −1.25 eV.", "The rest of the states lies in shells that aren't named, such as most elements' outer s, or in no orbital, as between the atoms. At the Fermi level it is so large that the named shells are a poor description. Most metals' empty p shells aren't projected on, so their neighbours' counts and shares take in part of that weight."]}, "run_times": {"this_property": ["Our DFT code, r²SCAN single point with density of states, 2 runs (9 atoms, 192 k-points, 980-point k-mesh for the density of states): 14 to 30 s each on 16 vCPUs (Intel Xeon).", "Of these, the runs added for the analysis of the shells (methods run: r²SCAN) used 3.7 vCPU-minutes.", "Of these, the runs added for the analysis of the Fermi level (methods run: r²SCAN) used 8.0 vCPU-minutes.", "A calculation may also rest on runs that weren't added for it."]}}